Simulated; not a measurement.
{"formula": "CdGaAlSe3S", "space_group": "P1", "property": "spin–orbit splittings at the band edges", "method": {"name": "r²SCAN with spin–orbit coupling", "program": "dft", "known_error": "In our tests on 11 semiconductors with no atom heavier than tellurium, r²SCAN's split-off energies were typically 5% under the measured ones (in Carrier and Wei, arXiv:cond-mat/0403409), while its gaps are usually too narrow, and its spin splittings have had only one test against measurement (Sakano et al., arXiv:1205.3005)."}, "notes": ["The bands, and so the gap, were made self-consistent with spin–orbit coupling, with no atom moved.", "Coordinates of k are in the reciprocal axes of the conventional cell.", "The remaining notes are on the crystal's structure and ground state.", "The gap in r²SCAN+rVV10 is typically 20 to 30% too narrow, by our tests."], "structure": {"cell": {"a": 5.697, "b": 5.742, "c": 6.634, "alpha": 115.44, "beta": 114.59, "gamma": 90.67}, "sites": [["Cd", "1a", 0, 0, 0], ["Ga", "1a", 0.7528, 0.2624, 0.5074], ["Al", "1a", 0.5107, 0.509, 0.999], ["Se", "1a", 0.1413, 0.1333, 0.7254], ["Se", "1a", 0.4041, 0.8682, 0.2782], ["Se", "1a", 0.8836, 0.4218, 0.2792], ["S", "1a", 0.6104, 0.5983, 0.7394]], "relaxed_in": "r²SCAN+rVV10", "starting_structure": "a calculated one from the Open Quantum Materials Database"}, "values": {"r²SCAN_gap_without_the_coupling_eV": 2.58, "r²SCAN_gap_with_the_coupling_eV": 2.49, "valence_top_at": "near k = (0, 0.04, −0.04)", "conduction_bottom_at": "Γ", "valence_spin_splitting_meV": 21, "valence_spin_splitting_coefficient_α_eV_Å": 0.22, "conduction_spin_splitting_meV": 0, "conduction_spin_splitting_coefficient_α_eV_Å": 0.09}, "ground_state": {"method": "r²SCAN+rVV10", "program": "dft", "energy_above_hull_meV_per_atom": 18, "magnetic_order": "none"}, "notes_on_the_results": {"notes": ["Without the coupling, neither edge is a threefold level that lies clear of the other bands, so no split-off energy is given.", "Spins at the valence edge: the band's two branches lie 21 meV apart. The edge lies 0.052 Å⁻¹ from Γ, where time reversal makes them meet, and 5.4 meV higher than the band there. Near Γ they part by 2αk, with a linear coefficient α of 0.22 eV Å roughly along [1 3 −1], 0.06 roughly along [2 1 2], and next to nothing at right angles to both. The spins keep mostly to one axis, roughly along [1 −1 1]. Their component along it makes up 99% of their squared length, with each direction of k weighted by its splitting squared. But the spin–orbit field that splits the branches keeps less to one axis than the spins do, since they follow it more fully along some axes than along others. The field's share, which is the largest α² over the sum of α² along α's three principal axes, is 93%, and counts as the overall share. Rashba's pattern makes up 14% of the spins' squared length, with the same weights.", "Spins at the conduction edge: the band's two branches lie within 1 meV of each other. Near Γ they part by 2αk, with a linear coefficient α of 0.09 eV Å roughly along [0 3 2], 0.07 roughly along [3 2 −2], and next to nothing at right angles to both. The spins circle round the point at right angles to k, in Rashba's pattern. Their component along any one axis makes up at most 64% of their squared length, with each direction of k weighted by its splitting squared. Rashba's pattern makes up 91% of the spins' squared length, with the same weights."]}, "run_times": {"this_property": ["r²SCAN single point (7 atoms, 4×4×4 k-mesh): 9 s on 4 vCPUs (AMD EPYC).", "r²SCAN single point (7 atoms, 280 k-points): 13 s on 16 vCPUs (AMD EPYC).", "r²SCAN single point with band energies (7 atoms, 4×4×4 k-mesh, bands at 203 k-points): 16 s on 16 vCPUs (Intel Xeon).", "r²SCAN single point with band energies (7 atoms, 4×4×4 k-mesh, bands at 22 k-points): 19 s on 4 vCPUs (Intel Xeon).", "r²SCAN+SOC single point with band energies (7 atoms, 4×4×4 k-mesh, with a search for the band edges over many further k-points): 26 s on 16 vCPUs (AMD EPYC).", "Together these used 17 vCPU-minutes."]}}